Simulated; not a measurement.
{"what": "The passage of one Mo atom through monolayer 1T-PtS₂ with two S vacancies, one in each face and as close as they can be.", "series": ["Metals through monolayer 1T-PtS₂ with two S vacancies, one in each face and as close as they can be (the metal changes)", "Mo through openings in monolayer 1T-PtS₂ (the opening changes)", "Mo through sheets with two chalcogen vacancies, one in each face and as close as they can be (the sheet changes)"], "method": "Plane-wave PAW DFT in our DFT code, with a smooth cutoff about 570 eV, Gaussian smearing of 0.01 eV, a dipole correction and a search for lower electronic states at each minimum and top. Structures, and every value that names no other method, are from r²SCAN+rVV10 on Γ alone, at its own lattice constant. The values of HSE06+rVV10, rev-vdW-DF2, RPBE are single points at those structures, and not their own minima or saddles. HSE06's rVV10 has our DFT code's own fitted damping. RPBE has no dispersion. Each value under energies includes the change that r²SCAN+rVV10 gave on a Γ-centred 3×3 k-mesh. The periodic cell is neutral, with one guest, and the sheet free-standing, with no substrate, metal film or field. Energies are static, with no zero-point or thermal terms, and with collinear spin and no spin–orbit coupling.", "search": "The learned potential PET-MAD-S 1.6 proposed the structures: it dropped the atom on up to ten spots of each face (or of one, where they're alike) and put it at 16 random places in the sheet, all within 3.3 Å of the defect's middle, and relaxed 14 ways through, of which 3 had their minima relaxed in DFT. The minima and tops given here were then relaxed in r²SCAN+rVV10, with every atom free and the cell fixed, the tops by a climbing elastic band. The atom was also dropped into the widest channel, and straight over the potential's best landing, in r²SCAN+rVV10 itself. The path is the lowest over all those hops, which may be joined through copies by symmetry. Hops that looked far lower than the highest weren't climbed. No search was made for a path on which one of the sheet's atoms goes on in the guest's place, so a lower route may exist. As the faces are alike, r²SCAN+rVV10 also climbed a band, with no proposal, from one or more of the stops on the lowest path found until then to the same stop turned over, so that the way out could be a copy of the way in. The landings and the path were chosen on the coarser k-mesh. In choosing the deepest minimum, two more within 0.15 eV of the lowest were also compared on the finer one.", "lab_check": "The barriers are unchecked, as we found no measured one for a metal's passage through a known opening. Against related measurements, mostly on supported sheets or bulk crystals, r²SCAN+rVV10 missed two of our marks. Taking a top under the free atom's energy plus 0.3 eV as passable, it gave 4 of 5 reported outcomes (3 of them inferred with DFT's help), but not the only one that was blocked, Au at bilayer silica. For K on graphene it gave a binding 46% (0.46 eV) stronger, and a height just over 7% lower, than those on graphite, against marks of 25% and 7%. It met our marks on 6 bond lengths in graphene's holes (1.2% off on average; 4 are EXAFS fits of N-doped carbon powders) and on adatoms' sites and magnetism (5 of 6 right, but not Co's site).", "known_errors": "The search can miss a lower path or minimum. A second one, with other random starts and twice the effort, moved 5 of 58 random cases' barriers by over 0.1 eV: one down by 0.4 eV (53%), and four up by 8 to 14%. Another learned potential led DFT to a barrier over 0.1 eV lower in 2 of 27 (by 4 to 5%), and to such a deeper minimum in 1 of 28 (by 7% of its binding). Cells about twice as large moved 10 barriers by 0.05 eV on average (1.5% of their mean, but 45% of the smallest), and their binding energies by up to 7%, though the cases that depend most on the k-mesh weren't among them. In 4 cases VASP, on the same structures, differed by up to 0.02 eV in the barrier (at most 8%) and up to 0.13 eV in the binding energy (29% of that one).", "definitions": "A minimum counts if the guest has pulled none of the sheet's atoms from its place and lies within 4.1 Å of the defect's axis, or else only where no other was found. A landing is the lowest such one that an atom dropped from that side relaxed into, which can lie within the sheet, or at which the proposed paths stopped at over 1.8 Å from the middle on that side, if the way from there has the same top. A barrier is the path's top over that landing, so it leaves out the energy to get away again afterwards. The binding energy is the free atom's and the empty sheet's, less that of the deepest minimum that counts, which needn't lie on the path. A height is over the sheet's middle plane, as that lies about the atom. The solid metal is bcc Mo.", "empty_sheet": {"cell": "Pt16S30", "unstrained_lattice_constant_A": 3.524, "faces_are_alike": true, "widest_straight_channel_radius_to_the_nuclei_A": 1.9, "cell_moment_muB": {"r²SCAN+rVV10": 0.0, "HSE06+rVV10": 0.0, "rev-vdW-DF2": 0.0, "RPBE": 0.0}, "highest_filled_and_lowest_empty_level_from_the_upper_vacuum_eV": {"r²SCAN+rVV10": [-6.14, -5.29], "HSE06+rVV10": [-6.33, -5.17]}, "about": "This is the lowest form that was found from starts near the plain cut. One whose atoms have hopped to other sites could be lower.", "largest_move_as_the_opening_relaxed_A": 0.17}, "free_atom_moment_muB": {"r²SCAN+rVV10": 6.0, "HSE06+rVV10": 6.0, "rev-vdW-DF2": 6.0, "RPBE": 6.0}, "outcome": "A trap lies on the path, out of which the atom has to climb about 1.7 eV in r²SCAN+rVV10, more than the barrier from above. A negative barrier means that those single points put the top's structure under the landing's, so that they show no barrier at that structure. In its deepest minimum the guest has taken the site of one Pt, which it has pushed 2.0 Å away. That minimum still counts, as that atom keeps at least half of its bonds.", "energies": {"barrier_from_above_eV": {"r²SCAN+rVV10": 0.01, "HSE06+rVV10": -0.01, "rev-vdW-DF2": 0.01, "RPBE": 0.02}, "binding_energy_eV": {"r²SCAN+rVV10": 4.6, "HSE06+rVV10": 4.5, "rev-vdW-DF2": 5.08, "RPBE": 4.1}, "top_over_the_free_atom_eV": {"r²SCAN+rVV10": -4.35, "HSE06+rVV10": -4.22, "rev-vdW-DF2": -4.75, "RPBE": -3.79}, "top_over_the_deepest_minimum_eV": {"r²SCAN+rVV10": 0.25, "HSE06+rVV10": 0.28, "rev-vdW-DF2": 0.33, "RPBE": 0.31}, "deepest_minimum_over_the_solid_metal_eV": {"r²SCAN+rVV10": 1.39}, "top_over_the_solid_metal_eV": {"r²SCAN+rVV10": 1.64}}, "landing_from_above": {"nearest_neighbours_A": {"S": [2.36, 2.36], "Pt": [2.39]}, "guest_hirshfeld_moment_muB": 2.31, "guest_bader_charge_e": 1.24, "sheet_bonds_opened": ["Pt–S from 2.41 to 3.69 Å", "Pt–S from 2.35 to 3.21 Å"], "largest_move_of_a_sheet_atom_A": 1.2, "cell_moment_muB": {"r²SCAN+rVV10": 2.0, "HSE06+rVV10": 2.0, "rev-vdW-DF2": 2.0, "RPBE": 2.0}, "highest_filled_and_lowest_empty_level_from_the_upper_vacuum_eV": {"r²SCAN+rVV10": [-5.79, -5.43], "HSE06+rVV10": [-6.11, -5.32]}}, "deepest_minimum": {"height_A": -0.33, "nearest_neighbours_A": {"S": [2.35, 2.42], "Pt": [2.36, 2.94, 3.02]}, "guest_hirshfeld_moment_muB": 1.67, "guest_bader_charge_e": 1.28, "sheet_bonds_opened": ["Pt–S from 2.41 to 3.38 Å", "Pt–S from 2.35 to 3.72 Å"], "largest_move_of_a_sheet_atom_A": 1.98, "cell_moment_muB": {"r²SCAN+rVV10": 2.0, "HSE06+rVV10": 2.0, "rev-vdW-DF2": 2.0, "RPBE": 2.0}, "highest_filled_and_lowest_empty_level_from_the_upper_vacuum_eV": {"r²SCAN+rVV10": [-5.86, -5.31], "HSE06+rVV10": [-6.22, -5.17]}}, "top_of_the_path": {"height_A": 1.51, "nearest_neighbours_A": {"S": [2.35, 2.39], "Pt": [2.4]}, "guest_hirshfeld_moment_muB": 2.31, "guest_bader_charge_e": 1.24, "sheet_bonds_opened": ["Pt–S from 2.41 to 3.79 Å", "Pt–S from 2.35 to 3.16 Å"], "largest_move_of_a_sheet_atom_A": 1.25, "cell_moment_muB": {"r²SCAN+rVV10": 2.0, "HSE06+rVV10": 2.0, "rev-vdW-DF2": 2.0, "RPBE": 2.0}, "highest_filled_and_lowest_empty_level_from_the_upper_vacuum_eV": {"r²SCAN+rVV10": [-5.84, -5.48], "HSE06+rVV10": [-6.17, -5.39]}, "energy_of_bending_the_sheet_alone_eV": 3.1}, "lower_minimum_with_an_atom_of_the_sheet_out_of_its_place": {"under_the_deepest_that_counts_eV": 1.48, "height_A": 0.05, "from_the_axis_A": 2.32, "nearest_neighbours_A": {"S": [2.24, 2.38, 2.4, 2.41], "Pt": [2.46, 3.0, 3.01]}, "sheet_bonds_opened": ["Pt–S from 2.41 to 3.64 Å", "Pt–S from 2.41 to 4.72 Å", "Pt–S from 2.35 to 3.27 Å", "Pt–S from 2.35 to 3.18 Å"], "sheet_bonds_made": ["Pt–Pt from 3.18 to 2.56 Å", "Pt–Pt from 3.39 to 2.56 Å"]}, "path": {"about": "From above to below, in r²SCAN+rVV10, without the finer mesh. Energies count from the landing from above, and the images' include the smearing's entropy.", "steps": [{"minimum_eV": 0.0, "nearest_neighbours_A": {"S": [2.36, 2.36], "Pt": [2.39]}}, {"hop": "climbed", "top_eV": 0.0, "images_height_A": [1.63, 1.51, 0.89, 0.42, 0.08, -0.05], "images_eV": [0.0, 0.0, -0.53, -1.45, -1.67, -1.7], "images_cell_moment_muB": [2.0, 2.0, 2.0, 2.0, 2.0, 2.0]}, {"minimum_eV": -1.7, "height_A": -0.05, "nearest_neighbours_A": {"S": [2.24, 2.38, 2.4, 2.41], "Pt": [2.46, 3.0, 3.01]}}, {"hop": "climbed", "top_eV": -0.63, "images_height_A": [-0.05, 0.02, -0.11, -0.21, -0.22, -0.16, -0.13, -0.08, 0.05], "images_eV": [-1.7, -1.38, -0.63, -0.85, -1.03, -1.02, -0.78, -1.39, -1.7], "images_cell_moment_muB": [2.0, 2.0, 0.0, 0.0, 0.0, 0.0, 0.0, 2.0, 2.0], "its_dips_relaxed": [{"minimum_eV": -1.07, "height_A": -0.23, "nearest_neighbours_A": {"S": [2.25, 2.26, 2.27], "Pt": [2.3, 2.83, 2.92]}}]}, {"minimum_eV": -1.7, "height_A": 0.05, "nearest_neighbours_A": {"S": [2.24, 2.38, 2.4, 2.41], "Pt": [2.46, 3.0, 3.01]}}, {"hop": "a copy of another by symmetry", "top_eV": 0.0, "images_height_A": [0.05, -0.08, -0.42, -0.89, -1.51, -1.63], "images_eV": [-1.7, -1.67, -1.45, -0.53, 0.0, 0.0], "images_cell_moment_muB": [2.0, 2.0, 2.0, 2.0, 2.0, 2.0]}, {"minimum_eV": 0.0, "nearest_neighbours_A": {"S": [2.36, 2.36], "Pt": [2.39]}}], "crosses_this_far_from_the_axis_A": 2.3, "higher_paths_tops_eV": [1.12, 1.15, 2.08]}, "structures": {"about": "Cartesian positions in Å, from r²SCAN+rVV10, of the guest and of 24 of the sheet's atoms about its way.", "cell": [[14.094, 0.0, 0.0], [-7.047, 12.206, 0.0], [0.0, 0.0, 16.0]], "empty": ["Pt -0.80 1.38 0.00", "Pt -2.62 4.54 0.00", "S -0.84 3.47 1.19", "S -2.58 2.47 -1.19", "Pt 0.80 -1.38 0.00", "S 2.58 -2.47 1.19", "S 0.84 -3.47 -1.19", "Pt 2.59 1.50 -0.08", "S 4.33 0.50 1.22", "S 2.55 -0.49 -1.29", "Pt 0.87 4.53 -0.05", "S 2.60 3.50 1.22", "S 0.85 2.45 -1.29", "S -0.89 5.57 -1.29", "Pt 4.35 -1.51 -0.05", "S 4.42 2.55 -1.22", "Pt -4.35 1.51 0.05", "S -2.55 0.49 1.29", "S -4.33 -0.50 -1.22", "S -4.38 3.56 1.29", "Pt -0.87 -4.53 0.05", "Pt -2.59 -1.50 0.08", "S -0.85 -2.45 1.29", "S -2.60 -3.50 -1.22"], "landing_from_above": ["Mo -0.51 1.21 1.29", "Pt -0.89 0.77 -1.03", "Pt -2.61 4.50 0.02", "S -0.85 3.54 1.42", "S -2.65 2.42 -1.27", "Pt 0.87 -1.25 -0.02", "S 2.63 -2.49 1.19", "S 0.87 -3.46 -1.21", "Pt 2.57 1.45 -0.05", "S 4.35 0.50 1.21", "S 2.63 -0.48 -1.32", "Pt 0.85 4.49 -0.01", "S 2.59 3.48 1.25", "S 0.83 2.40 -1.32", "S -0.88 5.53 -1.25", "Pt 4.39 -1.52 -0.05", "S 4.42 2.58 -1.22", "Pt -4.39 1.54 0.11", "S -2.74 0.49 1.58", "S -4.36 -0.46 -1.17", "S -4.39 3.59 1.31", "Pt -0.86 -4.46 0.07", "Pt -2.58 -1.37 0.10", "S -0.80 -2.33 1.27", "S -2.59 -3.40 -1.18"], "deepest_minimum": ["Mo -0.85 0.99 -0.28", "Pt -1.25 1.88 1.86", "Pt -2.59 4.56 0.03", "S -0.80 4.04 1.59", "S -2.57 2.43 -1.20", "Pt 0.81 -1.44 -0.13", "S 2.59 -2.49 1.08", "S 0.86 -3.59 -1.35", "Pt 2.59 1.46 -0.11", "S 4.35 0.48 1.13", "S 2.56 -0.49 -1.37", "Pt 0.89 4.56 -0.02", "S 2.63 3.48 1.20", "S 0.77 2.42 -1.21", "S -0.87 5.56 -1.28", "Pt 4.37 -1.53 -0.14", "S 4.43 2.55 -1.30", "Pt -4.37 1.48 0.06", "S -2.85 0.26 1.55", "S -4.32 -0.50 -1.26", "S -4.37 3.54 1.27", "Pt -0.85 -4.56 -0.04", "Pt -2.52 -1.51 0.00", "S -0.80 -2.50 1.19", "S -2.56 -3.49 -1.31"], "top_of_the_path": ["Mo -0.47 1.27 1.23", "Pt -0.93 0.71 -1.05", "Pt -2.62 4.51 0.01", "S -0.87 3.58 1.42", "S -2.66 2.42 -1.28", "Pt 0.87 -1.27 -0.04", "S 2.63 -2.49 1.19", "S 0.86 -3.46 -1.22", "Pt 2.57 1.45 -0.02", "S 4.36 0.49 1.23", "S 2.64 -0.47 -1.31", "Pt 0.85 4.50 0.01", "S 2.59 3.48 1.27", "S 0.81 2.37 -1.25", "S -0.87 5.54 -1.25", "Pt 4.39 -1.52 -0.05", "S 4.42 2.58 -1.20", "Pt -4.38 1.54 0.11", "S -2.70 0.50 1.56", "S -4.36 -0.45 -1.17", "S -4.39 3.59 1.30", "Pt -0.86 -4.46 0.06", "Pt -2.58 -1.37 0.08", "S -0.80 -2.33 1.25", "S -2.60 -3.41 -1.19"]}, "run_times": ["relaxation with r²SCAN+rVV10 in our DFT code (3 atoms): 8 s on 8 vCPUs (AMD EPYC).", "starting structures, relaxed by the learned potential PET-MAD-S 1.6 (46 atoms): 41 s on 4 vCPUs (AMD EPYC).", "r²SCAN+rVV10 relaxations in our DFT code, with searches for lower electronic states, 34 runs (46 to 47 atoms): 76 to 886 s each on 16 vCPUs (AMD EPYC, Intel Xeon, Intel Xeon 6975P-C).", "a search for resting places and paths, by the learned potential PET-MAD-S 1.6 (47 atoms): 2,160 s on 8 vCPUs (AMD EPYC).", "r²SCAN+rVV10 climbing elastic band in our DFT code, with a search for lower electronic states at its top, 10 runs (47 atoms): 793 to 2,095 s each on 16 vCPUs (AMD EPYC, Intel Xeon).", "single points in our DFT code, with searches for lower electronic states, by r²SCAN+rVV10, rev-vdW-DF2, RPBE, 7 runs (1 to 47 atoms): 42 to 1,307 s each on 16 vCPUs (AMD EPYC, Intel Xeon 6975P-C).", "HSE06+rVV10 single point in our DFT code, started from r²SCAN+rVV10's, with searches for lower electronic states, 3 runs (1 to 47 atoms): 19 to 42 s each on one H200.", "HSE06+rVV10 single point in our DFT code, started from r²SCAN+rVV10's, with searches for lower electronic states, 2 runs (47 atoms): 28 to 48 s each on one H100.", "single points in our DFT code, with searches for lower electronic states, by r²SCAN+rVV10 (46 atoms): 311 s on 16 vCPUs (AMD EPYC).", "r²SCAN+rVV10 relaxation of the solid metal in our DFT code (1 atoms): 11 s on 8 vCPUs (AMD EPYC)."]}